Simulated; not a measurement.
{"material": "amorphous SiO₂/largely crystalline HfO₂ with an oxide layer of 75% Sc and 25% Be", "family": "dipole layers between amorphous silica and largely crystalline hafnia", "design": {"dopant": "Be", "codopant": "Sc", "share": 75}, "added_cations_1e14_per_cm2": {"Be": 1.81, "Sc": 5.44}, "method": "Learned potentials made this structure. NEP89 quenched the two films, and PET-MAD relaxed them, and then, with every mass set to 25 u, melted the middle of the stack at 5000 K, held it at 3200 K for 4.5 ps, cooled it to 1400 K in 9 ps and then to 100 K, and relaxed it. r²SCAN at 500 eV (PAW, Γ point, dipole correction) then relaxed it for up to 12 steps, towards 0.12 eV/Å. Atoms tagged 0 stayed where the potentials put them, and those tagged 2 moved as one body. The undoped stacks' and crystalline oxides' values were calculated beforehand in the DFT code, with the same PAW files. A threshold shift is the vacuum step of a blank, which is the same stack with a layer of HfO₂, less this stack's.", "check_against_measurements": "This method missed its check: for six elements, differences between mean shifts were 0.32 V off, where 0.25 was allowed and predicting no change gives 0.44. That supports a large change's direction, and not its size. The other quantities are unchecked. No measured shift was compared for Be. Measured with Sc alone, in other stacks: −0.05 V for a whole film of its oxide, with fixed charge taken out (Adachi et al., ECS Transactions 11(4), 157, 2007).", "limits": "There is no silicon channel, gate metal or fixed charge, and the layer was put at the interface by hand. The potentials have no explicit long-range electrostatics. PET-MAD's energies favour large dipoles more than r²SCAN's do, so it probably exaggerates differences between layers. The slab's free faces can set its gap. The melt's height is fixed by an assumed volume for each oxide, which the added thickness mostly repeats.", "note": "This is one small glass. Its step scatters from glass to glass by 0.6 to 1.2 V, depending on the layer, so only the mean of many is a prediction. A state's shares are as the DFT code divides it among the atoms, and another division would give other shares.", "zero_of_the_shifts": "The blank only adds HfO₂ to HfO₂, which should shift nothing, yet its vacuum step lies 0.26 ± 0.05 V from that of the stack with no layer, for an unknown cause. So the zero of these shifts is unsure by about that much, and those from the blank were mostly more negative than the measured ones. This layer's mean shift is negative from the blank and positive from the stack with no layer, so the calculation doesn't show which way it moves a threshold.", "threshold_shift_of_all_cells_V": {"mean": -0.103, "standard_error": 0.061, "cells": 128, "mean_from_the_stack_with_no_layer": 0.162}, "r2SCAN": {"vacuum_step_hafnia_less_silica_eV": -1.188, "slab_gap_eV": 3.811, "highest_filled_state_shares": {"O": 0.93, "Si": 0.0, "Hf": 0.07, "Be": 0.0, "Sc": 0.0}, "lowest_empty_state_shares": {"O": 0.31, "Si": 0.01, "Hf": 0.21, "Be": 0.0, "Sc": 0.46}, "threshold_shift_V": -1.198, "largest_force_left_eV_per_angstrom": 0.05, "dopants": {"Be": {"effective_coordination_number": 3.48, "oxygen_bond_angstrom": 1.59, "share_of_its_oxygens_on_Si": 0.29, "share_of_its_oxygens_on_Hf": 0.57}, "Sc": {"effective_coordination_number": 5.32, "oxygen_bond_angstrom": 2.103, "share_of_its_oxygens_on_Si": 0.44, "share_of_its_oxygens_on_Hf": 0.81}}, "Si_O_Si_bridges": 39, "oxygens_on_one_Si": 18, "O_O_bonds": 0}, "structure_from_the_learned_potentials": {"cell_angstrom": [10.5, 10.5, 29.0], "elements": "O Si Si Si O O O Si O O O Si Si O Si O Si Si Si O Si O O Si O O O Si Si O O O O O Si O O Si O O Si O O O O Si O O Si O O O O Si O Si O O O Si Si O O Si O O O O O O O O Hf O O Hf O O O O Hf O O Hf Hf O Hf O O O Hf O Hf O O O O O Hf O Hf O O O Hf O O Hf O O Hf Hf O O Hf O O O O Hf Hf O O O O Hf O Hf O O Hf O O O Hf O O O Hf O Hf O O Hf Be O O O O O O Sc Sc Sc Sc O Sc Sc Be O O O O", "tags": "1110001111100100011011100101100111000101100000110010101100000111001000012121221112122112221111122121211122121111212222112211112222121122222211211111111111111111111", "positions_angstrom": [[1.442, 7.297, 12.789], [4.149, 4.343, 11.756], [6.403, 7.377, 9.409], [1.159, 3.825, 6.239], [6.919, 7.622, 6.255], [6.469, 1.469, 6.476], [10.261, 4.185, 10.216], [9.113, 3.626, 11.226], [8.649, 3.785, 14.892], [7.532, 0.51, 11.562], [3.266, 8.093, 10.897], [8.874, 3.632, 6.565], [10.361, 4.846, 8.74], [3.748, 3.319, 12.982], [3.841, 4.795, 6.043], [1.033, 4.197, 7.826], [7.846, 0.888, 7.154], [8.193, 1.14, 10.21], [4.225, 9.332, 10.349], [4.77, 3.497, 5.644], [6.988, 5.666, 11.911], [9.782, 0.749, 10.375], [2.741, 9.538, 12.915], [8.081, 8.376, 7.139], [1.217, 0.791, 8.476], [8.361, 4.838, 11.956], [1.856, 8.238, 7.657], [0.305, 3.707, 17.455], [0.482, 10.47, 9.61], [8.982, 2.022, 6.858], [10.392, 9.069, 9.109], [5.689, 4.724, 12.136], [5.603, 8.511, 10.163], [7.054, 6.758, 13.105], [2.26, 1.358, 7.373], [3.602, 4.779, 7.642], [3.718, 9.927, 8.866], [3.528, 7.446, 17.47], [2.317, 4.683, 5.451], [8.081, 2.75, 10.32], [3.068, 2.012, 13.693], [7.567, 8.204, 8.698], [1.594, 2.268, 6.224], [10.159, 4.002, 5.613], [4.715, 6.122, 5.721], [6.066, 3.047, 6.527], [3.214, 5.646, 11.84], [4.665, 10.478, 11.392], [0.318, 7.854, 8.132], [0.245, 6.421, 8.906], [1.669, 10.231, 10.654], [8.157, 9.908, 6.598], [1.536, 0.222, 17.743], [4.162, 3.597, 8.585], [9.611, 2.68, 12.451], [2.976, 7.207, 12.236], [7.372, 3.883, 6.003], [3.384, 2.216, 8.186], [7.768, 0.681, 8.739], [3.17, 9.232, 7.49], [5.41, 7.195, 6.731], [4.076, 3.814, 10.204], [6.952, 6.29, 10.435], [1.71, 0.011, 12.211], [5.585, 6.609, 8.246], [2.811, 0.039, 6.597], [2.04, 1.544, 12.512], [9.612, 7.793, 7.012], [8.996, 4.578, 7.887], [4.389, 8.449, 6.799], [5.712, 3.369, 8.099], [4.015, 7.483, 13.515], [4.245, 0.085, 23.121], [4.499, 6.272, 18.066], [5.717, 0.086, 21.736], [6.543, 10.489, 18.803], [2.952, 8.843, 23.493], [8.238, 7.084, 21.541], [9.889, 1.534, 14.618], [8.404, 9.495, 19.296], [0.81, 0.74, 15.938], [8.241, 3.585, 21.542], [4.158, 7.96, 16.075], [4.245, 3.586, 23.123], [6.829, 5.338, 22.027], [8.786, 9.062, 13.895], [0.34, 8.315, 14.033], [5.712, 7.087, 21.733], [0.146, 1.835, 23.544], [0.146, 8.837, 23.546], [7.584, 9.559, 15.748], [7.667, 3.334, 17.751], [8.665, 2.773, 19.469], [7.009, 1.71, 19.898], [1.929, 5.378, 19.859], [2.992, 0.087, 21.535], [5.393, 8.834, 23.549], [2.186, 1.966, 15.057], [9.497, 3.585, 23.124], [6.168, 8.624, 19.941], [1.579, 5.34, 22.022], [3.619, 8.482, 18.728], [6.868, 8.713, 17.5], [4.247, 0.901, 14.034], [1.582, 1.838, 22.02], [0.461, 7.089, 21.731], [10.203, 2.346, 16.892], [6.832, 1.836, 22.029], [2.158, 1.84, 19.881], [9.639, 9.966, 16.575], [3.73, 9.311, 14.566], [0.667, 6.143, 18.444], [5.717, 3.587, 21.736], [9.886, 7.583, 18.698], [1.581, 8.838, 22.019], [0.466, 0.088, 21.73], [0.144, 5.337, 23.546], [5.39, 5.337, 23.549], [1.308, 9.16, 19.87], [2.942, 3.605, 19.361], [9.495, 7.086, 23.123], [8.243, 0.08, 21.543], [4.746, 3.659, 18.707], [9.776, 1.236, 19.28], [6.488, 5.852, 19.742], [10.238, 9.849, 18.707], [2.99, 3.588, 21.539], [9.5, 0.084, 23.122], [8.204, 5.338, 23.497], [8.206, 1.838, 23.498], [2.834, 10.481, 19.312], [2.95, 5.342, 23.492], [7.143, 0.687, 16.991], [7.493, 7.487, 15.39], [6.831, 8.836, 22.026], [2.986, 7.096, 21.537], [0.465, 3.588, 21.731], [2.954, 1.839, 23.492], [4.242, 7.088, 23.122], [5.394, 1.836, 23.549], [7.786, 7.544, 18.957], [1.638, 9.409, 15.242], [8.204, 8.836, 23.499], [6.159, 4.832, 17.866], [8.247, 7.507, 13.973], [10.452, 5.135, 16.711], [9.644, 6.764, 14.418], [1.997, 6.988, 17.287], [7.443, 0.838, 14.368], [0.282, 10.029, 12.824], [7.916, 6.031, 17.654], [8.578, 5.617, 15.783], [5.684, 6.863, 14.804], [9.015, 0.519, 13.064], [8.232, 2.149, 16.036], [5.786, 9.302, 14.411], [4.724, 7.192, 19.912], [5.904, 0.302, 12.932], [9.553, 2.956, 13.971], [10.168, 4.158, 18.93], [4.638, 0.436, 18.736], [6.068, 5.244, 15.882], [1.896, 3.712, 17.652]]}, "structure_after_r2SCAN": {"cell_angstrom": [10.5, 10.5, 29.0], "elements": "O Si Si Si O O O Si O O O Si Si O Si O Si Si Si O Si O O Si O O O Si Si O O O O O Si O O Si O O Si O O O O Si O O Si O O O O Si O Si O O O Si Si O O Si O O O O O O O O Hf O O Hf O O O O Hf O O Hf Hf O Hf O O O Hf O Hf O O O O O Hf O Hf O O O Hf O O Hf O O Hf Hf O O Hf O O O O Hf Hf O O O O Hf O Hf O O Hf O O O Hf O O O Hf O Hf O O Hf Be O O O O O O Sc Sc Sc Sc O Sc Sc Be O O O O", "tags": "1110001111100100011011100101100111000101100000110010101100000111001000012121221112122112221111122121211122121111212222112211112222121122222211211111111111111111111", "positions_angstrom": [[1.402, 7.348, 12.78], [4.153, 4.42, 11.735], [6.384, 7.405, 9.405], [1.159, 3.825, 6.239], [6.919, 7.622, 6.255], [6.469, 1.469, 6.476], [10.274, 4.207, 10.221], [9.086, 3.69, 11.2], [8.573, 3.945, 14.831], [7.494, 0.601, 11.536], [3.234, 8.137, 10.9], [8.874, 3.632, 6.565], [10.361, 4.846, 8.74], [3.742, 3.387, 12.942], [3.841, 4.795, 6.043], [1.033, 4.197, 7.826], [7.846, 0.888, 7.154], [8.187, 1.197, 10.19], [4.204, 9.353, 10.352], [4.77, 3.497, 5.644], [6.988, 5.752, 11.928], [9.771, 0.793, 10.346], [2.642, 9.607, 12.916], [8.081, 8.376, 7.139], [1.217, 0.791, 8.476], [8.354, 4.912, 11.935], [1.856, 8.238, 7.657], [0.252, 3.94, 17.398], [0.462, 10.483, 9.599], [8.982, 2.022, 6.858], [10.392, 9.069, 9.109], [5.68, 4.818, 12.145], [5.584, 8.538, 10.158], [7.058, 6.858, 13.108], [2.26, 1.358, 7.373], [3.602, 4.779, 7.642], [3.718, 9.927, 8.866], [3.43, 7.658, 17.45], [2.317, 4.683, 5.451], [8.074, 2.812, 10.274], [3.02, 2.113, 13.653], [7.567, 8.204, 8.698], [1.594, 2.268, 6.224], [10.159, 4.002, 5.613], [4.715, 6.122, 5.721], [6.066, 3.047, 6.527], [3.199, 5.705, 11.821], [4.617, 10.503, 11.398], [0.318, 7.854, 8.132], [0.245, 6.421, 8.906], [1.65, 10.255, 10.64], [8.157, 9.908, 6.598], [1.447, 0.475, 17.714], [4.162, 3.597, 8.585], [9.567, 2.756, 12.431], [2.937, 7.259, 12.238], [7.372, 3.883, 6.003], [3.384, 2.216, 8.186], [7.768, 0.681, 8.739], [3.17, 9.232, 7.49], [5.41, 7.195, 6.731], [4.094, 3.851, 10.198], [6.944, 6.346, 10.445], [1.66, 0.1, 12.179], [5.585, 6.609, 8.246], [2.811, 0.039, 6.597], [2.01, 1.63, 12.463], [9.612, 7.793, 7.012], [8.996, 4.578, 7.887], [4.389, 8.449, 6.799], [5.712, 3.369, 8.099], [3.965, 7.578, 13.508], [4.163, 0.384, 23.072], [4.404, 6.496, 18.061], [5.636, 0.385, 21.688], [6.457, 10.755, 18.756], [2.871, 9.142, 23.445], [8.156, 7.383, 21.493], [9.816, 1.686, 14.595], [8.309, 9.76, 19.261], [0.74, 0.922, 15.902], [8.159, 3.884, 21.494], [4.097, 8.131, 16.058], [4.163, 3.884, 23.075], [6.747, 5.637, 21.979], [8.742, 9.221, 13.885], [0.317, 8.444, 13.984], [5.63, 7.386, 21.685], [0.064, 2.134, 23.496], [0.064, 9.136, 23.498], [7.522, 9.743, 15.715], [7.604, 3.575, 17.692], [8.581, 3.045, 19.428], [6.924, 1.983, 19.84], [1.832, 5.666, 19.809], [2.91, 0.385, 21.487], [5.311, 9.133, 23.5], [2.125, 2.124, 15.0], [9.415, 3.884, 23.076], [6.075, 8.908, 19.892], [1.497, 5.639, 21.973], [3.512, 8.722, 18.684], [6.791, 8.937, 17.462], [4.179, 0.989, 14.01], [1.5, 2.136, 21.972], [0.379, 7.388, 21.682], [10.16, 2.582, 16.826], [6.75, 2.134, 21.98], [2.085, 2.129, 19.825], [9.545, 10.21, 16.566], [3.668, 9.439, 14.541], [0.557, 6.386, 18.394], [5.635, 3.886, 21.688], [9.811, 7.856, 18.666], [1.5, 9.137, 21.971], [0.384, 0.386, 21.682], [0.062, 5.636, 23.498], [5.309, 5.636, 23.501], [1.229, 9.444, 19.839], [2.866, 3.891, 19.315], [9.413, 7.385, 23.075], [8.161, 0.378, 21.495], [4.677, 3.896, 18.681], [9.672, 1.509, 19.214], [6.406, 6.114, 19.717], [10.143, 10.098, 18.678], [2.908, 3.887, 21.491], [9.418, 0.382, 23.074], [8.122, 5.637, 23.449], [8.124, 2.137, 23.45], [2.746, 10.761, 19.271], [2.868, 5.641, 23.444], [7.04, 0.901, 16.927], [7.452, 7.67, 15.376], [6.749, 9.135, 21.978], [2.904, 7.394, 21.489], [0.383, 3.887, 21.683], [2.872, 2.138, 23.444], [4.16, 7.387, 23.073], [5.312, 2.134, 23.501], [7.711, 7.799, 18.924], [1.56, 9.572, 15.225], [8.122, 9.134, 23.451], [6.087, 5.07, 17.853], [8.216, 7.675, 13.975], [10.369, 5.359, 16.656], [9.595, 6.929, 14.396], [1.902, 7.206, 17.24], [7.371, 0.986, 14.318], [0.218, 10.144, 12.773], [7.863, 6.265, 17.643], [8.497, 5.786, 15.754], [5.646, 7.045, 14.776], [8.963, 0.65, 13.047], [8.168, 2.34, 16.014], [5.729, 9.42, 14.367], [4.638, 7.469, 19.88], [5.862, 0.409, 12.909], [9.48, 3.089, 13.939], [10.108, 4.394, 18.873], [4.544, 0.663, 18.655], [6.03, 5.445, 15.869], [1.843, 3.981, 17.597]]}, "run_times": ["melt and quench of 2 cells with the learned potential PET-MAD, 64 runs (163 atoms): 2,626 to 5,977 s each on 4 vCPUs (AMD EPYC, Intel Xeon).", "r²SCAN relaxation, 128 runs (163 atoms): 97 to 1,027 s each on 16 vCPUs (AMD EPYC, Intel Xeon).", "HSE06 single point, 4 runs (163 atoms): 608 to 987 s each on 16 vCPUs (AMD EPYC, Intel Xeon)."]}